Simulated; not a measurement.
{"formula": "Ba2GaPuS5", "space_group": "Cmc2_1", "property": "electric field gradients and quadrupole couplings", "method": {"name": "r²SCAN+rVV10", "program": "dft", "known_error": "In our tests on 74 crystals, none a known magnet or with a U, 83 quadrupole couplings lay typically 10% from the measured ones, but small ones can be far off, and in four salts with nearly degenerate d orbitals Fe's Mössbauer splittings were mostly 1.6 to 3 times too large."}, "notes": ["The gradients are for atoms at rest. Vzz is the tensor's principal value of largest size. A coupling is the size of eQVzz/h, for the isotope's tabulated quadrupole moment Q (Stone, IAEA, INDC(NDS)-0833, 2021). A site's number counts its element's sites in the structure's order.", "Spin–orbit coupling is left out, which can move the gradients at and beside Pu. In our tests it moved some heavy elements' by next to nothing, and Bi's in Bi₂Se₃ by over half.", "The gradients are those of the magnetic state, whose order, uneven filling of the orbitals or slight distortion can give a site a gradient or an asymmetry that the structure's symmetry forbids. Where it makes a site's atoms differ, the largest is given. An NQR line leaves out the hyperfine field of that order, which would split it.", "The remaining notes are on the crystal's structure and ground state.", "A partly filled 5f shell has several states in r²SCAN, and a calculation can end in one that is up to 0.1 eV per atom above the lowest, with another gap and another ranking of the magnetic orders.", "r²SCAN puts the filled 5f levels of plutonium too high and the empty ones too low, so the real gap may be much wider than r²SCAN's.", "The ground state's band edges weren't searched for again with spin–orbit coupling, so its gap with that may be too wide. The ground state's two gaps alone don't show whether spin–orbit coupling has inverted the bands.", "With spin–orbit coupling a gap in r²SCAN+rVV10 is usually too narrow, unless the bands are inverted, so it needn't be nearer the real one than the gap without.", "r²SCAN+rVV10 can choose the wrong magnetic order, or give one to a crystal that really has none."], "caution": "The crystal's structure or ground state is in some doubt; see the notes after the results.", "structure": {"cell": {"a": 4.094, "b": 18.024, "c": 12.912}, "sites": [["Ba", "4a", 0, 0.1173, 0], ["Ba", "4a", 0, 0.1289, 0.3538], ["Ga", "4a", 0, 0.4454, 0.2609], ["Pu", "4a", 0, 0.2002, 0.6571], ["S", "4a", 0, 0.0377, 0.6657], ["S", "4a", 0, 0.2967, 0.015], ["S", "4a", 0, 0.3207, 0.3086], ["S", "4a", 0, 0.3485, 0.6744], ["S", "4a", 0, 0.4961, 0.9119]], "relaxed_in": "r²SCAN+rVV10", "starting_structure": "a calculated one from the Alexandria database"}, "values": {"sites": {"Ba1": {"Vzz_1e21_V_per_m2": -6.42, "asymmetry": 0.4, "isotope": "137Ba", "quadrupole_coupling_size_MHz": 36.7, "highest_NQR_line_MHz": 18.8}, "Ba2": {"Vzz_1e21_V_per_m2": 5.74, "asymmetry": 0.68, "isotope": "137Ba", "quadrupole_coupling_size_MHz": 32.8, "highest_NQR_line_MHz": 17.6}, "Ga": {"Vzz_1e21_V_per_m2": -5.78, "asymmetry": 0.24, "Vzz_axis": "towards a neighbouring S", "isotope": "69Ga", "quadrupole_coupling_size_MHz": 23.9, "highest_NQR_line_MHz": 12.1}, "Pu": {"Vzz_1e21_V_per_m2": null}, "S1": {"Vzz_1e21_V_per_m2": 12.1, "asymmetry": 0.55, "isotope": "33S", "quadrupole_coupling_size_MHz": 20.3, "highest_NQR_line_MHz": 10.6}, "S2": {"Vzz_1e21_V_per_m2": -0.63, "asymmetry": 0.66, "isotope": "33S", "quadrupole_coupling_size_MHz": 1.06, "highest_NQR_line_MHz": 0.566}, "S3": {"Vzz_1e21_V_per_m2": 8.09, "asymmetry": 0.12, "isotope": "33S", "quadrupole_coupling_size_MHz": 13.6, "highest_NQR_line_MHz": 6.8}, "S4": {"Vzz_1e21_V_per_m2": 1.28, "asymmetry": 0.21, "isotope": "33S", "quadrupole_coupling_size_MHz": 2.14, "highest_NQR_line_MHz": 1.08}, "S5": {"Vzz_1e21_V_per_m2": 11.3, "asymmetry": 0.09, "isotope": "33S", "quadrupole_coupling_size_MHz": 18.9, "highest_NQR_line_MHz": 9.45}}}, "ground_state": {"method": "r²SCAN+rVV10", "program": "dft", "energy_above_hull_meV_per_atom": 25, "magnetic_order": "antiferromagnetic", "kind_of_order_is_decided_in_this_method": false}, "notes_on_the_results": {"notes": ["In 10²¹ V/m², Vzz comes out as +10.9 (asymmetry 0.67) at Pu. That isn't given as a value, since the f shell may be partly filled, and this calculation can't be relied on for which of its orbitals are filled.", "By Löwdin's projections, Ga's p orbital along the axis of Vzz holds 0.58 electrons, and the two across it 0.55 each on average. These counts move charge from anions to cations, so they compare only between sites with like neighbours, and to about 0.03 electron. In our tests an imbalance of under 0.2 electron followed the gradient poorly.", "The remaining notes are on the crystal's structure and ground state.", "The ground state's moments on plutonium are the spins alone, without the orbital moments that spin–orbit coupling brings. The real moments on plutonium, and their order, may be quite different, or they may vanish."]}, "run_times": {"this_property": ["r²SCAN+rVV10 single point with electric field gradients (36 atoms, 40 k-points, spin-polarised): 29 min on 16 vCPUs (Intel Xeon).", "r²SCAN+rVV10 single point (36 atoms, 40 k-points, spin-polarised): 20 min on 16 vCPUs (Intel Xeon).", "Together these used 13 vCPU-hours."]}}